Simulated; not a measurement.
{"formula": "Th(HSO4)2(SO4)", "space_group": "P-1", "property": "refractive index and optical absorption", "method": {"name": "r²SCAN by independent particles, moved to HSE06's gap, without excitons, local fields, phonons or spin–orbit coupling", "program": "dft", "known_error": "In our tests on 54 crystals with direct gaps over 1.2 eV, it missed the refractive index measured below the gap by 3% on average, while Abbe numbers were about a quarter too high, and absorption near the edge was often only half the measured."}, "notes": ["The onsets share the error of HSE06's gap. In our tests on 19 crystals other than halides to which it gave over 6 eV, HSE06 missed the measured gap, mostly an edge of absorption, by 0.65 eV on average, and was usually too narrow.", "Coordinates of k are in the reciprocal axes of the conventional cell.", "The remaining notes are on the crystal's structure and ground state.", "The gap in r²SCAN is typically 20 to 30% too narrow, by our tests.", "With spin–orbit coupling a gap in r²SCAN is usually too narrow, so it needn't be nearer the real one than the gap without."], "values": {"refractive_index_at_long_wavelengths": 1.62, "electronic_permittivity": 2.62, "refractive_index_at_589_nm": 1.63, "refractive_index_at_589_nm_by_polarisation": {"at 16° from b": 1.62, "at 44° from c": 1.63, "at 21° from a": 1.65}, "birefringence_at_long_wavelengths": 0.033, "birefringence_at_589_nm": 0.035, "abbe_number": 71, "onset_of_direct_absorption_at_1_per_μm_eV": 6.91, "onset_above_band_gap_eV": 0.01, "onset_of_direct_absorption_at_10_per_μm_eV": 7.12, "direct_absorption_at_589_nm_per_μm": 0, "efficiency_of_an_ideal_solar_cell_0.5_μm_thick_by_direct_absorption_percent": 0.0}, "structure": {"cell": {"a": 5.785, "b": 9.04, "c": 9.58, "alpha": 65.08, "beta": 87.75, "gamma": 88.82}, "sites": [["Th", "2i", 0.2461, 0.3244, 0.3239], ["H", "2i", 0.1313, 0.7747, 0.0935], ["H", "2i", 0.4503, 0.1785, 0.7717], ["S", "2i", 0.2501, 0.398, 0.6881], ["S", "2i", 0.2546, 0.6951, 0.925], ["S", "2i", 0.2632, 0.8765, 0.4084], ["O", "2i", 0.0168, 0.4292, 0.7357], ["O", "2i", 0.0593, 0.7109, 0.8282], ["O", "2i", 0.0722, 0.7675, 0.4995], ["O", "2i", 0.1974, 0.0448, 0.379], ["O", "2i", 0.2205, 0.8207, 0.9958], ["O", "2i", 0.286, 0.2155, 0.7887], ["O", "2i", 0.2698, 0.5329, 0.049], ["O", "2i", 0.2691, 0.4294, 0.5261], ["O", "2i", 0.3054, 0.8594, 0.2646], ["O", "2i", 0.4242, 0.4888, 0.7267], ["O", "2i", 0.4682, 0.7499, 0.8328], ["O", "2i", 0.4748, 0.8301, 0.5003]], "relaxed_in": "r²SCAN", "starting_structure": "a calculated one from the Materials Project"}, "ground_state": {"method": "r²SCAN", "program": "dft", "energy_above_hull_meV_per_atom": 0, "magnetic_order": "none"}, "notes_on_the_results": {"notes": ["Every transition is moved up by 1.71 eV, which makes the least direct gap 6.91 eV, as in HSE06. That is also its band gap, to within 0.02 eV.", "The transition across r²SCAN's least direct gap, at a point near k = (0, 0.21, 0.18), is weak: its Kane energy 2|p|²/m is 0.02 eV, as a mean over polarisations. That is summed over the 2 transitions within about 0.03 eV of the lowest. No transition at that point up to 3.0 eV higher has a mean Kane energy of 1 eV.", "The polarisations' onsets lie close together: their spread, from where one reaches 1 per μm to where all do, is 0.07 eV.", "Up to 14 eV, the mean ε₂, smoothed, has peaks of 1.3 at 7.6 eV and 3.5 at 12.2 eV.", "Spin–orbit coupling, which is left out, narrows the band gap by 0.06 eV, but hardly changes the least direct one."]}, "run_times": {"this_property": ["HSE06 single point with band energies (36 atoms, 12 k-points, bands at 7 k-points): 40 s on 16 vCPUs (AMD EPYC).", "r²SCAN single point with independent-particle optics, 2 runs (36 atoms, 45 k-points): 28 s (1 k-point for the optics, 89 empty bands) and 8.5 min (125 empty bands) on 16 vCPUs (AMD EPYC).", "Together these used 2.6 vCPU-hours."]}}